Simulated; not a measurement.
{"formula": "Cd3P2", "space_group": "P4_2/nmc", "property": "relaxed structure and ground state", "method": {"name": "HSEsol", "program": "dft", "in_general": "The crystal is relaxed with density functional theory in a plane-wave PAW code, using HSEsol, a hybrid of PBEsol with a quarter of exact exchange at short range, with spin. DFT starts from a learned potential's guess (PET-MAD or PET-OMat) where that lies near the starting structure, and from the starting structure too where the guess goes far. A few collinear magnetic orders are tried wherever a moment survives, and the relaxation keeps the starting symmetry unless such an order lowers it. All this is at 0 K, for perfectly ordered crystals, without zero-point energy, spin–orbit coupling, a Hubbard U or long-range dispersion forces. Here r²SCAN relaxes each crystal first and searches its magnetic orders. HSEsol then relaxes it again on a coarser k-mesh, and its energy is corrected to the usual mesh by the change that r²SCAN shows between the two. In HSE06, where we tested it, that leaves an error of about 2 meV per atom in an insulator, and up to 20 in a metal. Where both functionals give a crystal no moments and a gap of over 0.15 eV, and r²SCAN shows that the coarser mesh displaces its structure, that is corrected in the same way.", "caveats": ["HSEsol keeps HSE06's screening length, which HSE06's authors chose partly by its agreement with 13 solids' measured band gaps, and this crystal may have been among them.", "This is the tetragonal Cd₃P₂, of the Zn₃P₂ type. It has also been described as cubic."]}, "values": {"volume_Å3_per_atom": 23.08, "density_g_per_cm3": 5.74, "formation_energy_eV_per_atom": -0.096, "band_gap_eV": 0.65, "least_direct_gap_eV": 0.65, "magnetic_order": "none"}, "structure": {"origin_choice": 2, "cell": {"a": 8.695, "c": 12.211}, "sites": [["Cd", "8g", 0.25, 0.0377, 0.1318], ["Cd", "8g", 0.25, 0.5063, 0.3983], ["Cd", "8g", 0.25, 0.5343, 0.8521], ["P", "4c", 0.75, 0.25, 0.0065], ["P", "4d", 0.25, 0.25, 0.4906], ["P", "8f", 0.0072, 0.9928, 0.25]], "relaxed_in": "HSEsol", "starting_structure": "a calculated one from the Materials Project", "before_relaxation": {"space_group": "P4_2/nmc", "origin_choice": 2, "cell": {"a": 8.803, "c": 12.35}, "sites": [["Cd", "8g", 0.25, 0.0389, 0.1323], ["Cd", "8g", 0.25, 0.5069, 0.4002], ["Cd", "8g", 0.25, 0.5353, 0.8505], ["P", "4c", 0.75, 0.25, 0.0078], ["P", "4d", 0.25, 0.25, 0.4909], ["P", "8f", 0.0075, 0.9925, 0.25]]}}, "notes_on_the_results": {"notes": ["Relaxed Cd₃P₂: space group P4_2/nmc, 40 atoms in the primitive cell, 23.08 Å³ per atom, 5.74 g/cm³", "Neighbours: Cd1 has 4 P (1 at 2.53, 2 at 2.59 and 1 at 3.02 Å) and 3 Cd (1 at 3.28 and 2 at 3.30 Å) [CdP₄ tetrahedron, uneven bonds, angles 101 to 119°]. Cd2 has 4 P (2 at 2.50 and 2 at 2.78 Å) and 5 Cd (1 at 3.28, 2 at 3.30 and 2 at 3.38 Å) [CdP₄ tetrahedron, uneven bonds, angles 99 to 121°]. Cd3 has 4 P (1 at 2.55, 2 at 2.59 and 1 at 3.00 Å) [CdP₄ tetrahedron, uneven bonds, angles 99 to 120°]. P1 has 6 Cd (2 at 2.50, 2 at 2.55 and 2 at 3.02 Å). P2 has 6 Cd (2 at 2.50, 2 at 2.53 and 2 at 3.00 Å). P3 has 6 Cd (4 at 2.59 and 2 at 2.78 Å).", "Formation energy: −0.096 eV per atom, from hcp Cd (space group P6_3/mmc) and black P (space group Cmce; measured enthalpies usually start from red P or else from white P, which lies higher).", "Magnetism: no moments.", "r²SCAN had relaxed the crystal to 23.83 Å³ per atom.", "Band gap (HSEsol): 0.65 eV, direct, at Γ. On this structure r²SCAN's gap is 0.45 eV, and direct."]}, "run_times": {"this_calculation": ["The learned potential PET-MAD, first guess at the structure, which DFT may not use (40 atoms): 13 s on 4 vCPUs (AMD EPYC).", "r²SCAN single point, 5 runs (40 atoms): from 14 s (18 k-points, spin-polarised) to 52 s (64 k-points) on 16 vCPUs, summing to 1.9 min.", "r²SCAN single point, 2 runs (40 atoms): 22 s (8 k-points) and 26 s (18 k-points, light settings) on 4 vCPUs (AMD EPYC).", "r²SCAN relaxation (40 atoms, 36 k-points, 4 steps): 18 s on 16 vCPUs (AMD EPYC).", "HSEsol relaxation (40 atoms, 8 k-points, 6 steps): 10 min on 32 vCPUs (AMD EPYC).", "r²SCAN single point with band energies, 2 runs (40 atoms, 36 k-points): 13 s (bands at 3 k-points) and 35 s (bands at 42 k-points) on 16 vCPUs (AMD EPYC).", "HSEsol single point (40 atoms, 8 k-points): 85 s on 32 vCPUs (AMD EPYC).", "Together these used 7.2 vCPU-hours."]}}